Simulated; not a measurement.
{"formula": "Ce3Cr2N6", "space_group": "I4/mmm", "property": "band gap", "method": {"name": "HSE06, without phonons or spin–orbit coupling", "program": "dft", "known_error": "In our tests on 44 magnetic insulators of 3d metals, HSE06 missed the measured gap, mostly an edge of absorption, by 0.7 eV on average, and was usually too wide."}, "notes": ["Whether the gap is direct is judged in the zone of the magnetic cell, which is twice as large as the crystal's primitive cell and folds its bands.", "HSE06 can open a false gap in a magnetic chalcogenide, pnictide or intermetallic compound of V, Cr, Fe, Co or Ni that is really a metal, or make a real gap far too wide: in one of our tests three times the measured one.", "The remaining notes are on the crystal's structure and ground state.", "r²SCAN leaves the 4f electron of trivalent Ce at the Fermi level, which can make an insulator a metal. A partly filled 4f shell has several states in r²SCAN, and a calculation can end in one that is up to 0.1 eV per atom above the lowest.", "r²SCAN can give a metal moments that are too large, or that the real one lacks, and can choose the wrong order."], "caution": "Some of these results are doubtful; see the notes after them.", "values": {"band_gap_eV": 0.33, "gap_type": "direct", "least_direct_gap_eV": 0.33}, "structure": {"cell": {"a": 3.822, "c": 18.863}, "sites": [["Ce", "2a", 0, 0, 0], ["Ce", "4e", 0, 0, 0.1794], ["Cr", "4e", 0, 0, 0.4006], ["N", "4e", 0, 0, 0.2994], ["N", "8g", 0, 0.5, 0.0849]], "relaxed_in": "r²SCAN", "starting_structure": "a calculated one, made by putting other elements into a structure from the Materials Project or the Crystallography Open Database and relaxing it with the learned potential PET-OMat"}, "ground_state": {"method": "r²SCAN", "program": "dft", "energy_above_hull_meV_per_atom": 0, "band_gap_eV": 0.0, "magnetic_order": "antiferromagnetic"}, "notes_on_the_results": {"notes": ["HSE06's state is the lower of two that were found with the d or f orbitals filled differently, by 1 meV per atom.", "The remaining notes are on the crystal's structure and ground state.", "In its magnetic order, a distortion strains the crystal by up to 1.0% and shifts atoms by up to 0.04 Å, which is averaged out in the structure that is given."]}, "run_times": {"this_property": ["HSE06 single point with band energies (22 atoms, 64 k-points, bands at 13 k-points, spin-polarised): 27 min on 16 vCPUs (Intel Xeon).", "HSE06 single point with band energies, 2 runs (22 atoms, 64 k-points, spin-polarised): 38 min (bands at 7 k-points) and 52 min (bands at 13 k-points) on 32 vCPUs (Intel Xeon).", "PBEsol+U single point, 4 runs (22 atoms, 10 k-points, spin-polarised): 33 s to 5.8 min each on 4 vCPUs (Intel Xeon), summing to 8.1 min.", "PBEsol+U search for the lowest filling of the orbitals (22 atoms, 10 k-points, spin-polarised, light settings): 5.0 min on 4 vCPUs (Intel Xeon).", "Together these used 56 vCPU-hours."]}}